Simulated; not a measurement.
{"formula": "Pu7AsCl12", "space_group": "R-3", "property": "magnetic ordering temperature, exchange couplings and magnons", "method": {"name": "r²SCAN linear response, with a classical Monte Carlo", "program": "The DFT code and UppASD 6.0.2", "known_error": "Our tests had too few crystals with such spins to give its error, but a weak ferromagnet's temperature can be over ten times too high."}, "notes": ["These values belong to the calculated collinear order, which may well not be the real one, and another order would have others.", "The spins are turned slightly, with all the electrons free to relax, and the energy is mapped on E = −Σ J e·e over pairs of unit vectors, so a positive J favours parallel spins.", "The response is on a k-mesh of 162 points, with 212 empty bands and a smearing of 0.1 eV.", "The response leaves out the U with which the crystal was relaxed.", "The Curie–Weiss temperature is much rougher than an ordering temperature, and can have the wrong sign where couplings compete.", "An element's sites are numbered as they come in the structure.", "The remaining notes are on the crystal's structure and ground state.", "The ground state's moments on plutonium are the spins alone, without the orbital moments that spin–orbit coupling brings. The real moments on plutonium, and their order, may be quite different, and in many such metals they vanish.", "r²SCAN+U can choose the wrong magnetic order, or give one to a crystal that really has none."], "caution": "Some of these results are doubtful; see the notes after them.", "values": {"curie_temperature_K": null}, "structure": {"cell": {"a": 14.917, "c": 10.36}, "sites": [["Pu", "3a", 0, 0, 0], ["Pu", "18f", 0.0362, 0.1771, 0.3376], ["As", "3b", 0, 0, 0.5], ["Cl", "18f", 0.0279, 0.5797, 0.1548], ["Cl", "18f", 0.0353, 0.1642, 0.8263]], "relaxed_in": "r²SCAN+U (U = 1 eV on Pu)", "starting_structure": "a calculated one from the Alexandria database"}, "ground_state": {"method": "r²SCAN+U", "program": "dft", "energy_above_hull_meV_per_atom": 36, "magnetic_order": "ferromagnetic"}, "notes_on_the_results": {"notes": ["Because of the f moments of Pu, none of the figures below is given as a value.", "An oxide or a halide without a gap is often a false metal, whose couplings can be far from the real crystal's.", "In this calculation it is a metal. Its spins are Pu1 5.89 and Pu2 5.85 μB, with what they induce around them. The moment on As (0.14 μB) counts as induced, and not as a spin. Spin–orbit coupling is left out, and the functional describes the f moments of Pu badly, so what follows may be far from the truth.", "The chief couplings in meV, each with the first atom's number of such neighbours: Pu2–Pu2 +16.3 (2 at 4.14 Å), +13.9 (2 at 4.19 Å), +9.3 (1 at 4.33 Å), +3.8 (2 at 5.73 Å), +18.5 (1 at 5.89 Å); Pu1–Pu2 +10.8 (6 at 4.25 Å).", "All of one atom's couplings add up to: Pu1 +68.4, Pu2 +110 meV. The model fades them out between 7 and 14 Å, and each sum is of the faded ones, though the chief couplings are given whole.", "In the model this order is stable against every small turn, so no spiral, canting or other order lies lower.", "In a classical Monte Carlo (UppASD) it orders at 252 K, against 411 K in mean field. The Curie–Weiss temperature is +403 K.", "Magnons, by UppASD's linear spin-wave theory without anisotropy: their band is 49 meV wide, and the stiffness D of ħω = Dq² is 94 meV Å², the geometric mean of three principal values that run from 86 to 110. That is an exchange stiffness A of 2.3 pJ/m. The higher magnons would be broadened by the electrons' spin flips.", "The remaining notes are on the crystal's structure and ground state.", "The lowest calculated mixture of competing phases rests on the fitted energy of Pu, with which that metal's compounds can be off by 1 eV for each of its atoms. Alloys and other metal-rich compounds of Pu are left out in r²SCAN+U, and one of them might lower the mixture.", "The crystal comes out as a metal with its U, which suits insulators: a U favours moments, and an order of charges or orbitals that would open a gap can be missed.", "Spin–orbit coupling takes the ground state's density of states at the Fermi level from 0.37 to 0.73 per eV per atom. So large a change may come from a sharp peak, and is then unreliable."]}, "run_times": {"this_property": ["r²SCAN single point (20 atoms, 3×3×3 k-mesh, spin-polarised, light settings): 47 s on 16 vCPUs (Intel Xeon).", "r²SCAN single point with exchange couplings (20 atoms, 162 k-points, spin-polarised): 48 min on 32 vCPUs (Intel Xeon).", "UppASD, classical Heisenberg Monte Carlo temperature scan with the model's ground state and spin waves (7 spins and 412 couplings per cell, supercells of some thousands of spins): 28 s on 16 vCPUs (AMD EPYC).", "Together these used 26 vCPU-hours."]}}